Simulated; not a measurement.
{"material": "amorphous In₆₂Sn₂₄W₁₄ oxide", "family": "amorphous oxide semiconductors", "design": {"base": "In", "second": "Sn", "second_percent": 24, "third": "W", "third_percent": 14, "fourth": null, "fourth_percent": 0}, "nominal_atomic_percent": {"In": 21.91, "O": 64.66, "Sn": 8.48, "W": 4.95}, "method": "One cell of this glass, which learned potentials quenched from the melt and DFT then relaxed. One cell's values scatter about the glass's. Springs kept the hot anions from pairing. So fast a quench leaves more disorder than a real glass has, and the composition may really crystallise or unmix. VASP then calculated the cells in r²SCAN+rVV10 at one k-point, without spin. A learned potential proposes how the ions follow a strain or a field, and directions in which it slides are pinned. That can leave one cell's modulus a fifth too high. The moduli are Voigt's averages, an upper bound. Neighbours are counted within 1.32 times the cation's usual distance to its three nearest anions, and their means are over the cations. The mean bond length averages each kind of bond's median. The formation energy is from the elements' crystals and molecules, with no correction. The electrons' responses are plain r²SCAN's. The spectrum is of independent electrons on a finer mesh, with the empty bands raised by HSE06's shift. Tauc's line is fitted where α is 30,000 to 200,000 per cm, and no gap is given where it ends well below the cells' lowest transitions. The index is at 633 nm, from ε∞ in a finite field, with that spectrum's dispersion.", "check_against_measurements": {"summary": "Against measurements on dense films and bulk glasses of oxides and oxynitrides, this method's mean error, and its root-mean-square error in a change, were: density 1% low and 5% (45 cases); Young's modulus 18% low and 21% (29 cases); index 1% high and 3% (34 cases); dielectric constant κ 3% low and 37% (76 cases); Tauc gap 13% low and 23% (31 cases, and 1 with no value). Over amorphous materials of all sorts, they were 1% high and 2% for 50 bond lengths, and 1% high and 13% for 53 coordination numbers. No formation energy or thermal conductivity was compared.", "properties": {"density": {"bar": "met", "least_change_taken_as_resolved": "12%"}, "Young's modulus": {"bar": "missed, with an error in a change of 21% (23% among films), against a bar of 11% and 64% for predicting no change", "least_change_taken_as_resolved": "26%"}, "refractive index": {"bar": "missed, with an error in a change of 4.1% among films, against a bar of 3.5% and 19% for predicting no change", "least_change_taken_as_resolved": "7%"}, "dielectric constant κ": {"bar": "missed, with an error in a change of 37% (45% among films), against a bar of 15% and 90% for predicting no change", "least_change_taken_as_resolved": "57%"}, "mean bond length": {"bar": "missed, with an error in a change of 2.7% among films, against a bar of 2% and 22% for predicting no change", "least_change_taken_as_resolved": "4%"}, "mean coordination number": {"bar": "missed, with an error in a change of 13% (15% among films), against a bar of 10% and 69% for predicting no change", "least_change_taken_as_resolved": "17%"}}}, "atoms_in_the_cell": {"In": 22, "O": 66, "Sn": 9, "W": 5}, "density_g_per_cm3": 6.765, "youngs_modulus_gpa": 93.198, "mean_coordination": 5.694, "mean_bond_length_angstrom": 2.096, "formation_energy_ev_per_atom": -1.861, "bulk_modulus_gpa": 89.279, "shear_modulus_gpa": 35.142, "failures": [], "structure_from_the_learned_potential": {"cubic_cell_side_angstrom": 11.122, "positions_angstrom": {"In": [[2.225, 8.495, 7.167], [8.47, 9.236, 7.009], [6.092, 4.0, 9.22], [0.969, 3.354, 7.451], [6.341, 0.662, 10.714], [0.747, 2.627, 4.215], [4.188, 1.623, 8.453], [8.285, 5.405, 0.456], [3.276, 10.162, 10.481], [6.179, 0.618, 4.79], [0.376, 4.532, 0.898], [3.773, 3.585, 5.781], [4.628, 7.092, 4.513], [3.357, 1.018, 2.462], [9.394, 2.057, 10.038], [9.14, 4.993, 3.45], [6.961, 3.718, 6.099], [1.543, 5.723, 4.109], [8.876, 5.349, 8.355], [5.181, 6.865, 0.997], [10.84, 10.294, 4.597], [5.52, 9.791, 2.054]], "O": [[4.591, 10.909, 3.601], [1.128, 0.558, 4.084], [1.479, 4.09, 2.694], [9.014, 7.104, 6.837], [2.214, 3.555, 0.211], [0.151, 2.801, 9.276], [10.489, 2.674, 0.722], [1.39, 7.131, 5.653], [3.545, 5.561, 3.475], [8.238, 6.992, 2.761], [0.596, 9.29, 2.713], [4.765, 5.688, 9.336], [8.401, 1.204, 8.51], [3.398, 5.833, 0.356], [1.567, 10.022, 5.966], [6.874, 5.338, 7.671], [0.949, 5.685, 10.309], [8.16, 4.088, 9.936], [7.689, 1.77, 5.596], [7.057, 1.571, 2.927], [4.278, 8.145, 6.409], [5.691, 7.84, 2.836], [2.598, 6.875, 8.573], [6.311, 8.201, 8.237], [11.072, 2.067, 6.179], [10.547, 5.902, 4.749], [1.532, 9.36, 0.399], [9.909, 0.172, 2.579], [9.934, 3.009, 3.543], [7.283, 9.866, 3.264], [9.564, 9.019, 0.548], [4.436, 0.207, 6.37], [7.013, 7.026, 0.129], [5.304, 2.418, 10.167], [2.645, 2.018, 7.002], [10.887, 0.377, 10.538], [2.658, 0.897, 9.72], [4.468, 2.691, 2.048], [5.264, 3.139, 7.412], [5.434, 11.084, 8.991], [5.468, 4.936, 1.694], [4.594, 0.011, 0.752], [1.627, 0.794, 1.343], [8.145, 1.207, 0.369], [0.099, 8.201, 7.468], [2.639, 4.105, 8.638], [9.686, 10.77, 6.278], [9.977, 5.62, 1.598], [1.423, 6.725, 2.007], [6.759, 7.503, 5.193], [11.059, 5.389, 7.622], [5.443, 2.864, 4.721], [8.897, 3.693, 7.048], [9.014, 6.857, 9.911], [3.76, 8.502, 0.965], [9.34, 8.669, 4.717], [3.451, 9.445, 8.558], [2.951, 2.109, 4.318], [4.589, 5.571, 6.029], [8.578, 9.421, 9.097], [6.775, 10.129, 6.21], [7.266, 4.696, 4.261], [3.003, 8.392, 3.529], [7.954, 3.784, 1.795], [1.7, 4.174, 5.571], [6.851, 9.553, 0.162]], "Sn": [[8.927, 1.905, 2.127], [2.593, 0.531, 5.585], [5.291, 6.615, 7.599], [9.23, 1.595, 6.779], [6.243, 3.457, 2.922], [1.228, 1.825, 10.729], [3.421, 4.341, 1.788], [5.227, 9.765, 7.479], [11.045, 10.508, 1.12]], "W": [[8.257, 8.509, 10.575], [10.798, 6.748, 6.485], [7.752, 8.232, 3.906], [2.071, 8.352, 2.022], [2.626, 5.531, 9.713]]}}, "structure_relaxed_by_dft": {"cubic_cell_side_angstrom": 11.099, "positions_angstrom": {"In": [[2.219, 8.485, 7.143], [8.474, 9.25, 7.007], [6.068, 4.011, 9.224], [0.963, 3.375, 7.424], [6.311, 0.668, 10.699], [0.743, 2.618, 4.192], [4.176, 1.635, 8.433], [8.259, 5.391, 0.467], [3.243, 10.129, 10.464], [6.165, 0.61, 4.787], [0.374, 4.522, 0.904], [3.766, 3.594, 5.762], [4.627, 7.068, 4.508], [3.342, 1.011, 2.446], [9.368, 2.055, 10.007], [9.117, 4.965, 3.447], [6.939, 3.724, 6.097], [1.544, 5.717, 4.114], [8.877, 5.335, 8.35], [5.169, 6.857, 0.991], [10.837, 10.262, 4.578], [5.528, 9.78, 2.052]], "O": [[4.576, 10.88, 3.593], [1.139, 0.552, 4.04], [1.471, 4.075, 2.697], [8.958, 7.1, 6.866], [2.219, 3.541, 0.215], [0.148, 2.803, 9.242], [10.461, 2.671, 0.721], [1.372, 7.151, 5.625], [3.556, 5.509, 3.499], [8.206, 6.973, 2.751], [0.594, 9.26, 2.713], [4.752, 5.709, 9.329], [8.393, 1.18, 8.476], [3.39, 5.821, 0.347], [1.572, 10.018, 5.952], [6.872, 5.334, 7.676], [0.941, 5.65, 10.277], [8.146, 4.065, 9.926], [7.662, 1.771, 5.595], [7.025, 1.548, 2.914], [4.28, 8.139, 6.394], [5.69, 7.828, 2.841], [2.572, 6.859, 8.53], [6.305, 8.201, 8.255], [11.059, 2.073, 6.147], [10.514, 5.886, 4.736], [1.51, 9.314, 0.398], [9.888, 0.166, 2.57], [9.9, 2.985, 3.541], [7.282, 9.841, 3.278], [9.537, 8.99, 0.572], [4.44, 0.213, 6.34], [6.99, 7.008, 0.114], [5.274, 2.428, 10.169], [2.633, 2.016, 6.985], [10.859, 0.372, 10.492], [2.652, 0.89, 9.691], [4.46, 2.68, 2.034], [5.257, 3.146, 7.407], [5.453, 11.095, 8.946], [5.461, 4.931, 1.693], [4.57, 0.011, 0.749], [1.618, 0.775, 1.321], [8.125, 1.194, 0.358], [0.092, 8.221, 7.441], [2.658, 4.082, 8.618], [9.678, 10.768, 6.242], [9.956, 5.612, 1.607], [1.423, 6.684, 2.028], [6.747, 7.445, 5.196], [11.022, 5.407, 7.574], [5.428, 2.857, 4.715], [8.894, 3.692, 7.028], [9.006, 6.838, 9.907], [3.739, 8.488, 0.966], [9.355, 8.602, 4.741], [3.452, 9.424, 8.545], [2.951, 2.123, 4.295], [4.597, 5.56, 6.028], [8.588, 9.408, 9.085], [6.769, 10.082, 6.177], [7.247, 4.68, 4.256], [3.014, 8.352, 3.533], [7.928, 3.764, 1.791], [1.706, 4.182, 5.565], [6.829, 9.535, 0.167]], "Sn": [[8.898, 1.889, 2.117], [2.597, 0.543, 5.559], [5.306, 6.619, 7.585], [9.221, 1.608, 6.753], [6.218, 3.442, 2.92], [1.224, 1.823, 10.696], [3.412, 4.33, 1.788], [5.224, 9.754, 7.464], [11.012, 10.478, 1.101]], "W": [[8.238, 8.487, 10.554], [10.735, 6.779, 6.443], [7.742, 8.202, 3.92], [2.07, 8.322, 2.029], [2.627, 5.523, 9.684]]}}, "run_times": ["melt and quench on the learned potential PET-MAD-S 1.6 (with VASP's single points, to correct its pressure), 6 runs (99 to 102 atoms): 3,132 to 4,908 s each on 16 vCPUs (AMD EPYC, Intel Xeon).", "r²SCAN+rVV10 relaxation in VASP, 6 runs (99 to 102 atoms): 1,672 to 5,297 s each on 16 vCPUs (AMD EPYC).", "r²SCAN response to a field in VASP, 4 runs (99 to 102 atoms): 2,055 to 3,213 s each on 16 vCPUs (AMD EPYC, Intel Xeon).", "r²SCAN+rVV10 force constants in VASP, 4 runs (99 to 102 atoms): 564 to 1,406 s each on 16 vCPUs (AMD EPYC).", "r²SCAN+rVV10 elastic constants in VASP, 6 runs (99 to 102 atoms): 1,333 to 2,601 s each on 16 vCPUs (AMD EPYC, Intel Xeon).", "HSE06 levels in VASP, 4 runs (99 to 102 atoms): 248 to 465 s each on 16 vCPUs (AMD EPYC).", "r²SCAN optical spectrum in VASP, 4 runs (99 to 102 atoms): 1,400 to 3,362 s each on 16 vCPUs (AMD EPYC, Intel Xeon)."]}